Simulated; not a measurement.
{"formula": "MnPdZnGa", "space_group": "F-43m", "property": "orbital make-up of the electronic states", "method": {"name": "r²SCAN, with Löwdin's projections of the states", "program": "our DFT code", "known_error": "In our tests on 61 crystals, our DFT code and VASP agreed within 0.05 eV on a centre and 1 point on a share nine times in ten, but another choice of orbitals often changes a share by 10 to 60% of itself, and typically moves a centre by 0.1 eV, or by 0.3 for an early metal's d and 0.7 for a metal's p."}, "notes": ["Our DFT code projects the states on free atoms' orbitals, made orthogonal by Löwdin's method, and our own script averages over energy, so counts and shares are approximate.", "A shell's centre is the mean energy of the middle 80% of its filled states, over all its element's atoms, and its marks are the means around their 10% and 90% points. Its count includes its share of the bonds, so a formally empty shell has one too.", "In our tests against measurement (in arXiv:1505.05245 and arXiv:2007.11150), r²SCAN put the d states of Zn and Cd 1.6 to 3.2 eV too high.", "Energies are from the Fermi level, and states are counted down to −12 eV, or −17 for Zn 3d, Ga 4s and Ga 4p. A shell may have gaps between its marks, so its centre is a mean and needn't be a level. Weight in a distant band can pull a mark far out, and the centre too.", "Densities of states are of both spins, and are converged to about 5%, except beside narrow peaks and in dips. Those at the Fermi level are averaged over about 0.1 eV, so beside a steep edge they take in its tail.", "The rest of the states lies in shells that aren't named, such as most elements' outer s, or in no orbital, as between the atoms. Most metals' empty p shells aren't projected on, so their neighbours' counts and shares take in part of that weight.", "The remaining notes are on the crystal's structure and ground state.", "r²SCAN can give a metal moments that are too large, or that the real one lacks, and can choose the wrong order."], "values": {"filled_shells": {"Mn 3d": {"electrons_per_atom": 5.6, "centre_eV": -3.51, "lower_mark_eV": -5.2, "upper_mark_eV": -1.5}, "Pd 4d": {"electrons_per_atom": 9.4, "centre_eV": -3.82, "lower_mark_eV": -5.7, "upper_mark_eV": -2.2}, "Zn 3d": {"electrons_per_atom": 10.0, "centre_eV": -7.91, "lower_mark_eV": -8.1, "upper_mark_eV": -7.3}, "Ga 4s": {"electrons_per_atom": 1.3, "centre_eV": -7.45, "lower_mark_eV": -9.6, "upper_mark_eV": -2.1}, "Ga 4p": {"electrons_per_atom": 2.9, "centre_eV": -3.77, "lower_mark_eV": -7.4, "upper_mark_eV": -0.8}}, "states_at_the_fermi_level_per_eV_per_atom": 0.34, "mean_states_per_eV_per_atom_in_ranges_from_the_fermi_level": {"−1.5 to 0 eV": 0.38, "−0.3 to 0 eV": 0.32, "0 to 0.3 eV": 0.4, "0 to 1.5 eV": 0.58}, "shares_at_the_fermi_level_percent": {"Mn 3d": 34, "Ga 4p": 23, "Pd 4d": 19, "Ga 4s": 5, "Zn 3d": 1, "the rest": 19}, "states_at_the_fermi_level_per_eV_per_atom_of_its_element": {"Mn 3d": 0.46, "Pd 4d": 0.25, "Zn 3d": 0.007, "Ga 4s": 0.071, "Ga 4p": 0.31}}, "structure": {"cell": {"a": 6.121}, "sites": [["Mn", "4a", 0, 0, 0], ["Pd", "4b", 0.5, 0.5, 0.5], ["Zn", "4c", 0.25, 0.25, 0.25], ["Ga", "4d", 0.75, 0.75, 0.75]], "relaxed_in": "r²SCAN", "starting_structure": "a calculated one from the Alexandria database"}, "ground_state": {"method": "r²SCAN", "program": "our DFT code", "energy_above_hull_meV_per_atom": 51, "magnetic_order": "ferromagnetic"}, "notes_on_the_results": {"notes": ["Within 1.5 eV of the Fermi level the density of states, per eV and atom and averaged over about 0.1 eV, is highest (1.05) at +1.00 eV. It stays above half of that from +0.73 to +1.23 eV. Within 1.5 eV of the Fermi level it is lowest (0.28) at −0.45 eV."]}, "run_times": {"this_property": ["Our DFT code, r²SCAN single point with density of states (4 atoms, 10×10×10 k-mesh, 19×19×19 k-mesh for the density of states, spin-polarised): 41 s on 4 vCPUs (AMD EPYC)."]}}